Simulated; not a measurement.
{"title": "A matched pair for the selective deposition of HfO₂: Hf(NMe₂)₄, with HBpin as the inhibitor, on W(110) and on HfO₂", "precursor": "Hf(NMe₂)₄ [tetrakis(dimethylamido)hafnium]", "inhibitor": "HBpin [pinacolborane]", "series": ["Selective deposition: Hf(NMe₂)₄ [tetrakis(dimethylamido)hafnium], after each inhibitor, on two surfaces. The first is bare W(110), and the second is amorphous HfO₂ with 6.7 OH per nm²"], "method": "Plane-wave PAW DFT, on periodic slabs. Learned potentials quenched any glass and proposed the poses and paths, and r²SCAN+rVV10 refined the lowest, so it gives the structures, bond lengths and charges. The other functionals' energies are single points on those structures, with hybrids only where the slab has a gap. A lower pose or path may exist, and only a few sorts of first reaction were searched. On a layer those were up to three sorts at what is left of the surface, and one attack on the inhibitor.", "known_errors": "Such calculations failed our test of whether they predict a measured selectivity. A kinetic rule, which we fixed beforehand, turned their energies into a call of growth on one surface, on the other, or with no selectivity. It was right for 22 of 50 published cases (44%), where always saying “no selectivity” is right for 25. Of the 25 selective cases it got 6 and had 3 backwards, and it called 9 of the other 25 selective. Where all the functionals agreed it was right for 19 of 38. On 24 further cases it got 11, as does that same guess. This tests the slabs, the energies and that rule together, and says nothing of any one energy's accuracy. The simpler comparisons of rates that are given here weren't tested themselves, and neither they nor the methods' agreement should be read as a forecast of whether or where a film grows. Each surface is one small, ideal patch, which is taken to stay as it is. A rate is that of the most reactive site that was found, however scarce, so a face with few such sites can seem as reactive as one with many. Steps, grain boundaries, dirt, later reactions, the precursor's decomposition in the gas and the growth of nuclei are left out, so a ratio of first steps' rates isn't a film's selectivity. This method's transition states missed our check against measurements: r²SCAN+rVV10 put 18 of 19, mostly of small molecules on silicon and metals, lower against the gas than experiments do, and was off by 0.38 eV on average (76% of their mean size, or 3.7 decades in a rate at 250 °C), and rev-vdW-DF2 by 0.30 eV (59%). A second check judged r²SCAN+rVV10's mean errors by pass marks that we fixed beforehand. Its measurements are mostly of small molecules, and its desorptions mostly of weakly bound ones, near 200 K. The 55 free-energy barriers to desorption from metals were 22% off, mostly too high, which passes, but is no better than guessing one value for all (rev-vdW-DF2 was 30% off, mostly too low, and misses). Without Au and Ag r²SCAN+rVV10's error is 32%, which would miss. The 31 on bare oxides and graphite were 18% off, which passes (rev-vdW-DF2 was 29% off, and misses). The 20 prefactors of desorption were 1.5 decades off, mostly too high, which only just passes, but is no better than guessing one value for all. The 16 free-energy barriers to a first reaction on metals were 26% off, mostly too low, which misses (rev-vdW-DF2 was 26% off, mostly too low, and misses). The 14 free-energy barriers to a layer's decomposition on metals were 51% off, mostly too high, which misses, and is no better than guessing one value for all (rev-vdW-DF2 was 50% off, and misses). The worst was four times too high, in a perfect layer that left its fragments no free site, and 3 more layers gave no value. The 10 chances that a precursor reacts at a collision were 4.2 decades off, too high in 8, which misses, and is no better than guessing one value for all (rev-vdW-DF2 was 4.0 decades off, too high in 8, and misses). About half of those references are our estimates from the dose that saturates a face, whereas the calculation is for its best site. The 12 chances that H₂ or CH₄ reacts at a collision with a metal were 1.6 decades off, too high in 12, which passes (rev-vdW-DF2 was 1.0 decades off, too high in 10, and passes). The 43 full layers' densities were 27% off, which misses. On metals the outcome was right for 42 of 43 molecules that react on heating, and 18 of 27 that leave whole, which misses. Another 5 of its slowest cases hadn't ended. No rate was checked for a precursor of Mo, Ru or Hf, on a native oxide, or for any precursor on a layer.", "definitions": "Energies are electronic ones, in eV, with no zero-point term. A binding energy, a top and a reaction energy count from the surface and the molecule apart, and are negative where they lie lower. A reaction's top is its highest saddle, or what stands in for one, and its products may lie higher still. Its barrier is that top above the whole molecule's bound state, as it's given. No barrier was searched between that state and the gas or a path's start, so the desorption barrier is taken as the binding's size. A reaction's values are those of the site where its path was followed, and its product may lie lower at another. A table of the fastest reaction's rates takes each method's own fastest at each temperature. But on a layer each reaction's way in from the gas was followed too, and gives the top where it's the harder step. A layer's loss counts from the intact layer, with any co-reactant apart. It's that of one of the better-held molecules, so a weaker one may go sooner, and the last ones later. A method that has no value for it is given r²SCAN+rVV10's in the fates. Those and the uptakes are a freshly dosed layer's, before any co-reactant. A star marks what is bound to the surface, and ·H a molecule or ligand that has taken up a hydrogen.", "rates": {"about": "Rates are by transition-state theory, from each named method's energies on r²SCAN+rVV10's structures, with a value for each temperature. The spread is the range of the methods' logarithms. rev-vdW-DF2 and optB88-vdW are close kin, so their agreement shows little. Gases are ideal, with their translation, rigid rotation, symmetry number and spin. Calculated vibrations are r²SCAN+rVV10's harmonic ones, of the whole molecule and of the surface's light atoms that it engages. A small imaginary one counts as real, and any under 50 cm⁻¹ is raised to that. Estimated vibrations come from a rule of ours, which turns a gas's rigid motions into soft vibrations and is fitted to calculated ones, so their prefactors are only typical ones. On 919 calculated states, most of them outside that fit, it misses the free energy's thermal part by 12% on average (about 13-fold in a rate at 280 °C), and by far more with bulky ligands, so it's shifted to match a like calculated state where there is one. For a bulky precursor that is bonded or reacting on an insulator's layer, that shift instead comes from fits of ours to how tightly its structure is held, made on about 4,000 calculated states. With each face left out in turn, they miss those states' thermal part by 5% on average (about threefold in a rate at 250 °C). They're less sure in the most crowded states, and at a top that is no saddle. On a conductor's layer the same fits are used, and are less sure, since they were made on insulators. They're corrected there by half of their mean miss on the clean face, for that precursor or else for others. Every site is taken to cover 0.2 nm², to match the calculated one, to ignore its neighbours and to trap each molecule that strikes it while it's empty. Desorption follows from that by detailed balance. “At once” marks a constant over kT/h, about 10¹³ s⁻¹, where this theory fails and no spread is given. A reaction's rate is how fast an unreacted site is converted for good, if that were its only reaction. A product can fall back until its by-product leaves, or until a further step uses it up, which is assumed to take a second. Only the time that a site spends unreacted is counted, so a rate can exceed that step's. A layer's group that leaves as a molecule counts as lost only once it's in the gas. An H atom that splits off an arriving molecule on a metal is assumed not to return. The rate includes the wait for a molecule, so it can't exceed the collisions, and methods that all reach that limit may still differ on the barrier. Tunnelling, other conformers and a weakly bound molecule's free gliding are left out, so the spread isn't the whole error. These are single steps on an ideal face, and not rates of growth.", "celsius": [150, 250, 350], "pressures_Pa": {"precursor": 10, "inhibitor": 100}}, "surfaces": {"W(110)": {"is": "bare W(110)", "work_function_eV": {"r²SCAN+rVV10": 4.99}}, "HfO₂": {"is": "amorphous HfO₂ with 6.7 OH per nm²", "note": "This is one patch of 1.2 nm² of one glass, whose sites differ from each other and from other patches'.", "slab's_band_edges_from_the_vacuum_eV": {"r²SCAN+rVV10": {"highest_filled": -5.69, "lowest_empty": -1.4}, "HSE06-D3(BJ)": {"highest_filled": -6.39, "lowest_empty": -1.07}}}}, "precursor_on_the_clean_surfaces": {"W(110)": {"whole_molecule": {"held_by": "3 bonds between its Hf and the face's W and 3 bonds between its N and the face's W", "shortest_distances_Å": {"its Hf to the face's W": 2.97, "its N to the face's W": 2.3}, "its_most_stretched_bond": "Hf–N, by 7%", "bader_charge_of_the_bound_molecule_e": -0.37, "binding_energy_eV": {"r²SCAN+rVV10": -4.02, "rev-vdW-DF2": -3.41, "optB88-vdW": -3.36, "spread": "0.66 eV (16%)"}, "vibrations": "calculated", "desorption": {"log10_rate_constant_per_second": {"r²SCAN+rVV10": [-23.7, -14.6, -8.5], "rev-vdW-DF2": [-16.6, -8.8, -3.6], "optB88-vdW": [-15.9, -8.3, -3.2], "spread": [7.8, 6.3, 5.3]}}}, "fastest_reaction_by_r²SCAN+rVV10_at_250_C": {"equation": "Hf(NMe₂)₄ → C₈H₂₃HfN₄* + H*, by C–H scission", "sort": "scission of one of its C–H bonds", "lengths_at_its_top_Å": {"C–H, parting": 1.48}, "bader_charge_of_the_gas's_atoms_at_its_end_e": -1.24, "reaction_energy_eV": {"r²SCAN+rVV10": -4.89, "rev-vdW-DF2": -4.13, "optB88-vdW": -3.96, "spread": "0.93 eV (19%)"}, "vibrations": "calculated"}, "other_reactions": [{"equation": "Hf(NMe₂)₄ → Hf(NMe₂)₃* + NMe₂*", "doubts": ["Some of these results are doubtful; see the notes after them."], "r²SCAN+rVV10": {"reaction_energy_eV": -4.24}, "notes_on_the_results": {"doubts": ["At 250 °C its product mostly falls back.", "One of its bonds parts where no saddle was located, so its saddle is that of another stage."]}}]}, "HfO₂": {"doubts": ["Some of these results are doubtful; see the notes after them."], "whole_molecule": {"held_by": "1 bond between its Hf and the face's O, 1 bond between its N and the face's Hf and 1 hydrogen bond between its N and the face's H", "shortest_distances_Å": {"its Hf to the face's O": 2.13, "its N to the face's Hf": 2.33, "its N to the face's H": 1.88}, "its_most_stretched_bond": "Hf–N, by 11%", "bader_charge_of_the_bound_molecule_e": 0.07, "binding_energy_eV": {"r²SCAN+rVV10": -2.19, "rev-vdW-DF2": -1.83, "optB88-vdW": -2.14, "HSE06-D3(BJ)": -2.18, "ωB97M-V": -2.24, "spread": "0.41 eV (19%)"}, "vibrations": "calculated", "desorption": {"log10_rate_constant_per_second": {"r²SCAN+rVV10": [-2.5, 2.2, 5.5], "rev-vdW-DF2": [1.7, 5.7, 8.3], "optB88-vdW": [-1.9, 2.7, 5.9], "HSE06-D3(BJ)": [-2.4, 2.3, 5.5], "ωB97M-V": [-3.2, 1.7, 5.0], "spread": [4.9, 4.0, 3.3]}}}, "fastest_reaction_by_r²SCAN+rVV10_at_250_C": {"equation": "O–H* + Hf(NMe₂)₄ → O–Hf(NMe₂)₃* + HNMe₂", "doubts": ["Some of these results are doubtful; see the notes after them."], "sort": "exchange of its NMe₂ with the face's O–H", "lengths_at_its_top_Å": {"O–H, parting": 1.1, "H–N, forming": 1.5, "Hf–O, forming": 2.56}, "desorption_barrier_of_the_by_product_eV": {"r²SCAN+rVV10": 1.08, "rev-vdW-DF2": 0.94, "optB88-vdW": 1.08, "HSE06-D3(BJ)": 0.92, "ωB97M-V": 1.17, "spread": "0.25 eV (23%)"}, "vibrations": "calculated and estimated", "notes_on_the_results": {"doubts": ["Another proposed path, which might be lower, came to nothing in DFT."]}}, "other_reactions": [{"equation": "Hf(NMe₂)₄ → HfC₈H₂₄N₄(H)*, with what it took from the face in brackets", "no_result": "DFT followed it, but its top, its product or its rate was unsound, so its values are left out. As calculated it wasn't clearly faster than those that are given, though it might be."}, {"equation": "Hf(NMe₂)₄ → Hf(NMe₂)₃* + NMe₂*", "no_result": "DFT followed it, but its top, its product or its rate was unsound, so its values are left out. As calculated it wasn't clearly faster than those that are given, though it might be."}], "notes_on_the_results": {"doubts": ["The face has rearranged under the bound molecule, in that 1 of its Hf–O bonds parted. The binding includes that, and no barrier to it was searched for."]}}}, "inhibitor_on_the_clean_surfaces": {"W(110)": {"whole_molecule": {"held_by": "2 bonds between its B and the face's W, 1 bond between its H and the face's W and 2 bonds between its O and the face's W", "shortest_distances_Å": {"its B to the face's W": 2.29, "its H to the face's W": 1.81, "its O to the face's W": 2.24}, "its_most_stretched_bond": "B–H, by 18%", "bader_charge_of_the_bound_molecule_e": -0.73, "binding_energy_eV": {"r²SCAN+rVV10": -2.27, "rev-vdW-DF2": -1.85, "optB88-vdW": -1.8, "spread": "0.47 eV (21%)"}, "vibrations": "calculated", "desorption": {"log10_prefactor_per_second_at_250_C": 17.7, "log10_rate_constant_per_second": {"r²SCAN+rVV10": [-9.3, -4.1, -0.6], "rev-vdW-DF2": [-4.3, 0.0, 2.8], "optB88-vdW": [-3.7, 0.4, 3.2], "spread": [5.6, 4.5, 3.8]}}}, "fastest_reaction_by_r²SCAN+rVV10_at_250_C": {"equation": "HBpin → B(pin)* + H*", "doubts": ["Some of these results are doubtful; see the notes after them."], "sort": "scission of its B–H bond", "lengths_at_its_top_Å": {"B–H, parting": 1.74}, "bader_charge_of_the_gas's_atoms_at_its_end_e": -1.03, "reaction_energy_eV": {"r²SCAN+rVV10": -2.46, "rev-vdW-DF2": -2.02, "optB88-vdW": -1.98, "spread": "0.48 eV (20%)"}, "vibrations": "calculated", "log10_prefactor_per_second_at_250_C": 13.4, "notes_on_the_results": {"doubts": ["By r²SCAN+rVV10 at 250 °C its H could return within a second, so its rate holds only if that H is carried off."]}}, "other_reactions": [{"equation": "HBpin → C₆H₁₂BO₂* + H*, by C–H scission", "r²SCAN+rVV10": {"reaction_energy_eV": -2.73}}]}, "HfO₂": {"doubts": ["Some of these results are doubtful; see the notes after them."], "whole_molecule": {"held_by": "1 bond between its B and the face's O, 1 bond between its O and the face's Hf and 1 hydrogen bond between its O and the face's H", "shortest_distances_Å": {"its B to the face's O": 1.43, "its O to the face's Hf": 2.28, "its O to the face's H": 1.69}, "its_most_stretched_bond": "B–O, by 11%", "bader_charge_of_the_bound_molecule_e": 0.04, "binding_energy_eV": {"r²SCAN+rVV10": -1.58, "optB88-vdW": -1.46, "HSE06-D3(BJ)": -1.7, "ωB97M-V": -1.58}, "vibrations": "calculated", "desorption": {"log10_prefactor_per_second_at_250_C": 18.9, "log10_rate_constant_per_second": {"r²SCAN+rVV10": [0.9, 4.3, 6.7], "rev-vdW-DF2": [4.5, 7.3, 9.1], "optB88-vdW": [2.3, 5.5, 7.7], "HSE06-D3(BJ)": [-0.5, 3.2, 5.7], "ωB97M-V": [0.9, 4.3, 6.7], "spread": [5.0, 4.1, 3.4]}}}, "fastest_reaction_by_r²SCAN+rVV10_at_250_C": {"equation": "O–H* + HBpin → O–B(pin)* + H₂", "sort": "exchange of its H with the face's O–H", "lengths_at_its_top_Å": {"O–H, parting": 1.38, "B–H, parting": 1.55, "H–H, forming": 0.9, "B–O, forming": 3.31}, "desorption_barrier_of_the_by_product_eV": {"r²SCAN+rVV10": 0.08, "rev-vdW-DF2": 0.07, "optB88-vdW": 0.09, "HSE06-D3(BJ)": 0.1, "ωB97M-V": 0.09, "spread": "0.03 eV"}, "vibrations": "calculated", "log10_prefactor_per_second_at_250_C": 13.2}, "other_reactions": [{"equation": "HBpin → B(pin)* + H*", "doubts": ["Some of these results are doubtful; see the notes after them."], "r²SCAN+rVV10": {"reaction_energy_eV": -0.28}, "notes_on_the_results": {"doubts": ["At 250 °C its product mostly falls back.", "Its product is only a shoulder just past the saddle, and no settled form of it was found."]}}], "notes_on_the_results": {"doubts": ["One of the face's protons moved to, or well towards, another atom under the bound molecule. The binding includes that, and no barrier to it was searched for."]}}}, "inhibitor_layers": {"W(110)": {"form": "a layer of BC₆H₁₂O₂ from HBpin, held by B–W and O–W bonds (HBpin → BC₆H₁₂O₂* + ½ H₂)", "doubts": ["Some of these results are doubtful; see the notes after them."], "molecules_in_the_cell": 4, "molecules_per_nm2": 2.7, "height_Å": 6.0, "bonds_to_the_face": {"B–W": {"for_each_molecule": 1.5, "mean_Å": 2.39}, "O–W": {"for_each_molecule": 1.2, "mean_Å": 2.28}}, "share_of_the_face_hidden_from_above": 0.93, "widest_opening_from_above_Å": 1.4, "widest_opening_with_one_missing_Å": 4.6, "energy_of_adding_the_first_eV": {"r²SCAN+rVV10": -1.47, "rev-vdW-DF2": -1.23, "optB88-vdW": -1.24, "spread": "0.24 eV (16%)"}, "notes_on_the_results": {"doubts": ["The program warned of the cell with 5 molecules (density in vacuum)."]}}, "HfO₂": {"form": "a layer of BC₆H₁₂O₂ from HBpin, held by B–O bonds, in place of some of the face's H (HBpin + H* → BC₆H₁₂O₂* + H₂)", "doubts": ["Some of these results are doubtful; see the notes after them."], "molecules_in_the_cell": 4, "molecules_per_nm2": 3.3, "height_Å": 4.9, "bonds_to_the_face": {"B–O": {"for_each_molecule": 1.0, "mean_Å": 1.34}}, "hydrogen_bonds": {"the face's O–H to its O": {"for_each_molecule": 0.8, "mean_Å": 1.78}}, "share_of_the_face_hidden_from_above": 1.0, "widest_opening_from_above_Å": 0.3, "widest_opening_with_one_missing_Å": 3.5, "face's_protons_left_in_the_cell": {"O–H": 4}, "energy_of_adding_the_first_eV": {"r²SCAN+rVV10": -1.88, "rev-vdW-DF2": -1.65, "optB88-vdW": -1.89, "HSE06-D3(BJ)": -1.87, "ωB97M-V": -1.9, "spread": "0.25 eV (13%)"}, "loss_by_heat": {"equation": "C₆H₁₂BO₃* + H* → C₆H₁₃BO₃", "doubts": ["Some of these results are doubtful; see the notes after them."], "note": "In r²SCAN+rVV10 its top is crossed far faster than this, and the rate is set by the escape of what leaves.", "reaction_energy_with_the_by_product_adsorbed_eV": {"r²SCAN+rVV10": 0.7, "rev-vdW-DF2": 0.75, "optB88-vdW": 0.73, "HSE06-D3(BJ)": 0.81, "ωB97M-V": 0.74, "spread": "0.11 eV (16%)"}, "reaction_energy_with_the_by_product_in_the_gas_eV": {"r²SCAN+rVV10": 2.22, "rev-vdW-DF2": 1.97, "optB88-vdW": 2.34, "HSE06-D3(BJ)": 2.16, "ωB97M-V": 2.4, "spread": "0.43 eV (19%)"}, "vibrations": "calculated", "log10_rate_per_molecule_per_second": {"r²SCAN+rVV10": [-7.2, -2.3, 0.9], "rev-vdW-DF2": [-4.3, 0.0, 2.9], "optB88-vdW": [-8.7, -3.5, -0.1], "HSE06-D3(BJ)": [-6.5, -1.7, 1.4], "ωB97M-V": [-9.4, -4.1, -0.5], "spread": [5.1, 4.1, 3.4]}, "notes_on_the_results": {"doubts": ["The layer is crowded, in that its weakest molecule gains 0.8 eV less than a lone one in r²SCAN+rVV10. Any one molecule's loss can relieve that, so a fast loss may only thin the layer."]}}, "notes_on_the_results": {"doubts": ["Its first molecule's energy is -1.88 eV in r²SCAN+rVV10, where the separate calculation of its reactions on the clean face gave -1.31, at another site or in another pose or cell."]}}}, "precursor_on_a_full_layer": {"W(110)": {"cell": "1.48 nm², with 168 atoms in the slab and its layer, 2×2 k-points and a cutoff of 540 eV", "whole_molecule": {"held_by": "no bond or hydrogen bond, going by distances", "shortest_distances_Å": {"its N to an inhibitor's H": 2.55}, "height_of_its_Hf_above_the_undisturbed_layer's_highest_heavy_atom_Å": 2.8, "bader_charge_of_the_bound_molecule_e": 0.02, "binding_energy_eV": {"r²SCAN+rVV10": -0.77, "rev-vdW-DF2": -0.66, "optB88-vdW": -0.97, "spread": "0.31 eV (40%)"}, "vibrations": "estimated", "desorption": {"log10_prefactor_per_second_at_250_C": 19.1, "log10_rate_constant_per_second": {"r²SCAN+rVV10": [11.3, 12.8, "at once"], "rev-vdW-DF2": [12.5, "at once", "at once"], "optB88-vdW": [8.8, 10.8, 12.1], "spread": [3.7, null, null]}}}, "fastest_reaction_by_r²SCAN+rVV10_at_250_C": {"equation": "Hf(NMe₂)₄ → C₈H₂₃HfN₄* + H*, by C–H scission", "doubts": ["Some of these results are doubtful; see the notes after them."], "sort": "scission of one of its C–H bonds", "lengths_at_its_top_Å": {"C–H, parting": 1.85}, "reaction_energy_eV": {"r²SCAN+rVV10": 0.03, "rev-vdW-DF2": 0.27, "optB88-vdW": -0.02, "spread": "0.29 eV"}, "vibrations": "estimated", "log10_prefactor_per_second_at_250_C": 10.0, "notes_on_the_results": {"doubts": ["Its product has a HfC₈H₂₃N₄ with no bond to the face or the layer. Whether that would stay wasn't calculated."]}}}, "HfO₂": {"note": "These take the layer as given, though r²SCAN+rVV10 doesn't show it to stay at 350 °C.", "not_searched": ["The clean face's reaction Hf(NMe₂)₄ → Hf(NMe₂)₃* + NMe₂* wasn't searched here."], "whole_molecule": {"held_by": "no bond or hydrogen bond, going by distances", "shortest_distances_Å": {"its H to an inhibitor's H": 2.24}, "height_of_its_Hf_above_the_undisturbed_layer's_highest_heavy_atom_Å": 2.0, "bader_charge_of_the_bound_molecule_e": 0.0, "binding_energy_eV": {"r²SCAN+rVV10": -0.67, "rev-vdW-DF2": -0.6, "optB88-vdW": -0.94, "HSE06-D3(BJ)": -0.68, "ωB97M-V": -0.77, "spread": "0.34 eV (51%)"}, "vibrations": "estimated", "desorption": {"log10_rate_constant_per_second": {"r²SCAN+rVV10": [12.4, "at once", "at once"], "rev-vdW-DF2": ["at once", "at once", "at once"], "optB88-vdW": [9.3, 11.2, 12.4], "HSE06-D3(BJ)": [12.3, "at once", "at once"], "ωB97M-V": [11.3, 12.8, "at once"]}}}, "fastest_reaction_by_r²SCAN+rVV10_at_250_C": {"equation": "Hf(NMe₂)₄ → HfC₈H₂₄N₄(H)*, with what it took from the face in brackets", "doubts": ["Its way in between the inhibitors wasn't followed all the way from the gas, and may have a higher point.", "Some of these results are doubtful; see the notes after them."], "sort": "a reaction in which the face's O–H bond parts", "lengths_at_its_top_Å": {"O–H, parting": 1.34, "N–H, forming": 1.3}, "reaction_energy_eV": {"r²SCAN+rVV10": 1.26, "rev-vdW-DF2": 1.61, "optB88-vdW": 1.04, "HSE06-D3(BJ)": 1.66, "ωB97M-V": 0.95, "spread": "0.71 eV (56%)"}, "vibrations": "estimated", "log10_prefactor_per_second_at_250_C": 7.2, "notes_on_the_results": {"doubts": ["By r²SCAN+rVV10 at 250 °C its product mostly falls back, so its rate rests on the assumed further step, and would be higher if that is quicker.", "Other bonds changed too, or an inhibitor was pushed up, and the energies include that."]}}}}, "precursor_on_a_layer_with_one_molecule_missing": {"W(110)": {"cell": "1.48 nm², with 147 atoms in the slab and its layer, 2×2 k-points and a cutoff of 540 eV", "not_searched": ["No further reaction was searched, since in the learned potential the precursor reacts freely with the face itself."], "whole_molecule": {"held_by": "no bond or hydrogen bond, going by distances", "shortest_distances_Å": {"its H to the face's W": 2.47}, "height_of_its_Hf_above_the_undisturbed_layer's_highest_heavy_atom_Å": 0.7, "bader_charge_of_the_bound_molecule_e": -0.03, "binding_energy_eV": {"r²SCAN+rVV10": -1.17, "rev-vdW-DF2": -1.0, "optB88-vdW": -1.37, "spread": "0.37 eV (32%)"}, "vibrations": "estimated", "desorption": {"log10_prefactor_per_second_at_250_C": 19.1, "log10_rate_constant_per_second": {"r²SCAN+rVV10": [6.5, 8.9, 10.5], "rev-vdW-DF2": [8.5, 11.9], "optB88-vdW": [4.1, 7.0, 8.9]}}}, "fastest_reaction_by_r²SCAN+rVV10_at_250_C": {"equation": "Hf(NMe₂)₄ → C₈H₂₃HfN₄* + H*, by C–H scission, where the product has changes beyond this equation (1 more C–H bond parted)", "doubts": ["Some of these results are doubtful; see the notes after them."], "sort": "scission of one of its C–H bonds", "lengths_at_its_top_Å": {"C–H, parting": 1.53}, "reaction_energy_eV": {"r²SCAN+rVV10": -1.96, "rev-vdW-DF2": -1.56, "optB88-vdW": -1.84, "spread": "0.40 eV (20%)"}, "vibrations": "estimated", "log10_prefactor_per_second_at_250_C": 11.7, "notes_on_the_results": {"doubts": ["Other bonds changed too, or an inhibitor was pushed up, and the energies include that."]}}}}, "comparison": {"about": "These are calculated steps on ideal slabs, and no forecast of whether or where a film grows, even where the methods agree. A rule that we built on such steps called 22 of 50 published cases of selective deposition rightly (44%), where always saying “no selectivity” gets 25. What follows comes from the same states as the rates above. The precursor's uptake is how often an empty site gains it for at least a second. Where the bound molecule stays that long, every collision is assumed to count, less any that a calculated saddle before that state turns back. Otherwise it's the collisions times the chance of its likeliest reaction that leaves its central atom there. It has a range where a product can fall back or carry that atom off, or where the whole molecule, if it ignored its neighbours, would fill most sites but leaves within a second, as the further step that uses that state up takes a second or no time. Where r²SCAN+rVV10 has a by-product leave within that second, its calculated exit is the further step, and gives no range. By our own criterion the inhibitor stays where a lone molecule takes the layer's form within 100 s at 100 Pa, and then can't return to the gas within a second. A form that loses an H to a metal, or an acidic one to a bare metallic nitride's N or a metal's adsorbed O (whose hop to the metal is assumed), stays instead unless it's over 0.2 eV uphill in free energy, with that H adsorbed or gone as H₂ at 0.1 Pa, and always where we lack the H's energy. The layer is then taken to be complete, unless heat removes one of its molecules, or takes one over the top of a scission on a metal (other than a β hydrogen's), within a second, which may only thin it, and the precursor then has no rate. Nor has it where a form that wouldn't last crosses such a top, or loses one of two fragments other than H, sooner than it returns to the gas. Otherwise, where no form stays the surface is taken to be clean, though a few molecules may still break there, and where only another form does, whose layer wasn't calculated, the precursor has no rate. A layer is full by our own cut-off on what a further molecule gains, and a missing molecule's site is as it was before the inhibitor came. Further bonds, cross-links and reactions of a molecule's leftover ligands are left out, and only a few sorts of loss were searched. A form that has given off a by-product is assumed not to return, though on a hydroxylated oxide it might, by taking a neighbouring OH's proton.", "the_inhibitor's_fate": {"W(110)": {"note": "These leave out its decomposition, which has no calculated rate.", "r²SCAN+rVV10": ["stays unless it decomposes", "stays unless it decomposes", "stays unless it decomposes"], "rev-vdW-DF2": ["stays unless it decomposes", "stays unless it decomposes", "stays unless it decomposes"], "optB88-vdW": ["stays unless it decomposes", "stays unless it decomposes", "stays unless it decomposes"]}, "HfO₂": {"r²SCAN+rVV10": ["stays", "stays", "thins or decomposes"], "rev-vdW-DF2": ["stays", "thins or decomposes", "thins or decomposes"], "optB88-vdW": ["stays", "stays", "stays"], "HSE06-D3(BJ)": ["stays", "stays", "thins or decomposes"], "ωB97M-V": ["stays", "stays", "stays"]}}, "log10_of_the_precursor's_uptake_on_W(110)_over_that_on_HfO₂": {"without the inhibitor": {"r²SCAN+rVV10": [0.0, 0.0, 0.0], "rev-vdW-DF2": [0.0, 0.0, 0.2], "optB88-vdW": [0.0, 0.0, 0.0], "spread": [0.0, 0.0, 0.2]}}, "at_250_C": {"the inhibitor": "By r²SCAN+rVV10, on W(110) the inhibitor stays unless it decomposes, and on HfO₂ it stays. On W(110) no rate is given for the layer's loss by heat or H₂O. On HfO₂ heat removes a better-held molecule of the layer in about 10^2 s (C₆H₁₂BO₃* + H* → C₆H₁₃BO₃, +2.2 eV), which may only thin it, as it's crowded. What that leaves can differ from the calculated gap. On HfO₂ no rate is given for the layer's loss by H₂O. By rev-vdW-DF2, on HfO₂ it thins or decomposes. The film's own surface is like HfO₂, so in this model further doses of the inhibitor would fare on the film as they do there.", "without the inhibitor": "By r²SCAN+rVV10, on W(110) the precursor binds by 4.0 eV and stays, and is assumed to be taken up at every collision, which is an upper limit, as any barrier on its way in is left out. On HfO₂ the precursor is taken up by reacting (O–H* + Hf(NMe₂)₄ → O–Hf(NMe₂)₃* + HNMe₂), at about 10^4 s⁻¹. Its calculated uptake is within tenfold on the two by all 3 methods. It's over 1 s⁻¹ on both by all 3 methods."}}, "run_times": {"about": "Measured hours of all the calculations that this pair draws on, most of which other records share. A card is a GPU.", "programs": ["dft", "dft", "PET-MAD-S 1.6.0", "dft-python", "simple-dftd3 1.7"], "r²SCAN+rVV10": {"core_hours": 1267.4}, "rev-vdW-DF2": {"core_hours": 145.5}, "optB88-vdW": {"core_hours": 101.33}, "HSE06-D3(BJ)": {"core_hours": 73.08, "card_hours": 0.2}, "ωB97M-V": {"core_hours": 288.23, "card_hours": 0.44}, "searches, and other runs": {"core_hours": 665.97, "card_hours": 0.34}}}